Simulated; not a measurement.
{"film": "amorphous In–Ga oxide (In:Ga = 1:5)", "defect": "an oxygen vacancy", "series": "Oxygen vacancies in amorphous In–Ga oxide (In:Ga = 1:5), from site to site", "method": "Plane-wave PAW DFT in our DFT code, at the one k-point (¼, ¼, ¼) and at the film's own fixed lattice. r²SCAN found the structures, with the middle of a smooth cutoff at 330 eV in the searches and then at 540 eV. HSE06, DD-PBE0 and HISS are single points at those structures, at 510 eV. DD-PBE0 has 1/ε∞ = 0.298 of exact exchange, by the film's calculated ε∞, and HISS is a double range-separated hybrid. An even number of electrons was relaxed without spin, and then tested for a lower magnetic state in r²SCAN, but in the hybrids only at saddles with a narrow gap. \"HSE06, relaxed\" is no single point, but has each structure converged again in HSE06. At each charge DFT relaxed starting structures about the site, and for a full shell that stayed there a learned potential proposed more. The lowest form at the site was taken, which needn't be the lowest in the cell. Where hops were searched, it then settled, step by step, into any lower minimum that it reaches with its electrons kept, either over less than 0.2 eV or, if that minimum is no hop away, by a way no higher than its lowest hop. Values are for the settled form unless they say otherwise. A vacancy lies at that O site of the perfect film which is left over when all O are matched to those by the least movement, so it can move while trapped electrons stay on some of the same metals. An ionised one often settles at another site, and its main level then includes that move. Annealing, which wasn't done, would let an ionised one find lower sites and the glass close up further about it, and so raise its levels. A formation energy has the Fermi level at the conduction edge, counts O from ½O₂ and H from ½H₂ at rest, and has Kumagai and Oba's correction for a charge's images. A level (q/q′) is the Fermi level at which those charges tie. Levels are counted from the same method's conduction edge in the perfect cell, with its atoms at rest, so a negative one is in the gap and a positive one in the band. That edge is at Γ, from a 2×2×2 mesh. Electrons that spread over more than a quarter of the atoms are the band's, and give no value. Atoms' shares and charges, lengths and harmonic wavenumbers are r²SCAN's. A free energy adds the ideal gas and three modes for each atom that comes or goes, and no other change in the film's vibrations or edges. To see whether the glass itself had relaxed, each full shell's form was undone, with any missing O put back in the best of up to 25 holes. A form one hop away wasn't, and may include such a gain. It's the end of one of the lowest few hops, and others may end lower. In, Ga and Zn count as bonded to O within 2.65, 2.35 and 2.5 Å, and to H within 2.45, 2.2 and 2.25. A bond to O is broken or made if it passes that by 0.15 Å on both sides. Coordinates are in Å from the O, the vacant site, the H or the middle of two H.", "film's_making": "The film is modelled by 8 cubic, periodic and stoichiometric cells of 180 atoms, with no surface and no hydrogen of their own. A learned potential cooled each from a melt, at 10 K/ps from 1,900 to 700 K, at no pressure. r²SCAN relaxed the cells to zero pressure, though a cube keeps a shear stress of about 1 GPa, and aged them: it put a vacancy (neutral, and +2) or a proton at each O, or a hydride beside each metal atom, relaxed, undid that and relaxed again, and kept any form that was over 0.04 eV lower with no O–O or metal–metal bond. A wider search can still find lower ones. A sputtered or ALD film isn't made so, and its structure may differ.", "known_errors": "At 34 sites r²SCAN's search was repeated with twice the effort and another seed. Of their 60 forms, 49 kept their energy within 0.05 eV. Seven came out lower, by up to 0.4 eV (about 30% of r²SCAN's gap), and four higher, by up to 0.75. Forms in five compositions were relaxed again in cells eight times as large, in r²SCAN at the lower cutoff and with no new search. Some bare vacancies then gave their electrons to the band, and fell by 0.4 to 1.5 eV (30% of r²SCAN's gap or more), so the small cell can hold forms that a film wouldn't. They were all three neutral ones whose filled level lay within 0.3 eV of the conduction edge, three of 13 from there to 0.7, and seven of nine at +1 within 0.6, but none of 13 deeper forms. With electrons kept at the defect, 39 levels moved by 0.05 eV (root mean square; 4% of that gap), and 81 formation energies by 0.06, but 20 others, in which more than five atoms move over 0.5 Å, by 0.18 (15%). At the same structures, 16 r²SCAN levels differed in VASP by 0.04 eV, and 40 formation energies by 0.07 (root mean squares; 3 and 5% of the gap). From each method's conduction edge, 29 levels lay on average 0.57 eV higher in r²SCAN than in the RPA with G₀W₀'s edge, and 0.40 higher in HSE06 (19 and 14% of G₀W₀'s gap). DD-PBE0's and HISS's differed from the RPA's by 2 and 5% of it (root mean squares), though their gaps are 17% wider. Where the ionised vacancy barely stays at its site, how far it settles depends on the search. ", "lab_check": "We found no measured thermodynamic level or formation energy of this defect in an amorphous film, so those and their trends with composition are unchecked. In crystalline ZnO, each method makes the vacancy deep, with no stable +1 charge, as is observed. Its filled level's depth there was 32% (1.0 eV) less than its absorption peak's energy in HSE06, which misses our bar of 0.8 eV, and 9 to 11% less in DD-PBE0 and HISS. With no bar set, 53 neutral vacancies' filled levels in amorphous InGaZnO₄ were compared with the mean optical depths of states in two sorts of transistor, which were put down to vacancies only by comparison with DFT. On average HSE06's were 17 and 31% too shallow, DD-PBE0's 36 and 13% too deep, and HISS's within 15%. HSE06's gap of amorphous InGaZnO₄ is 21% under measured ones, and DD-PBE0's and HISS's are 8 to 9% over.", "cell": {"atoms": "In12 Ga60 O108", "side_Å": 13.13, "film's_density_g/cm³": 5.5}, "site": "cell 6, site 101 (InGa2), an O that was chosen at random, apart from its cell's others", "that_O_in_the_perfect_film": {"its_metals_(and_how_many_O_each_has)": "Ga at 1.85 Å (4 O), Ga at 1.86 Å (4 O), In at 2.18 Å (6 O)", "Bader_charge_e": -1.3, "electron's_potential_energy_over_the_mean_at_O_eV": 0.35, "atoms_within_3.5_Å_xyz": "O 0.00 0.00 0.00; Ga 0.57 0.54 1.68; Ga 0.21 -1.79 -0.46; In 0.57 0.68 -1.99; O 1.68 -1.43 -1.50; O -2.58 1.35 0.41; O 2.19 1.54 1.26; O 0.50 -2.74 1.06; O 0.89 2.69 -1.12; O -1.35 -2.57 -0.96; O -0.42 1.69 2.62; O -1.15 1.85 -2.33; O 1.13 -0.75 2.90; Ga -2.62 1.25 -1.46"}, "cell's_gap_eV": {"r²SCAN": 1.68, "HSE06": 2.79, "DD-PBE0": 3.98, "HISS": 3.78, "HSE06, relaxed": 2.84}, "calculated_static_permittivity_in_the_correction": 11.8, "charges": [{"charge": "+2", "starting_structures": "29, of which 4 went to another place or bonding", "has_settled_at_another_O_site": {"its_metals_(and_how_many_O_each_has)": "Ga at 1.81 Å (4 O), Ga at 1.83 Å (4 O), In at 2.15 Å (6 O)", "Bader_charge_e": -1.33, "electron's_potential_energy_over_the_mean_at_O_eV": 0.24}, "from_the_chosen_site_Å": 2.98, "film's_change": {"furthest_move": "O by 2.36 Å", "move_over_0.5_Å": "17 O, 2 In and 3 Ga", "bonds_broken": "6 In–O and 4 Ga–O", "bonds_made": "7 In–O and 6 Ga–O"}, "atoms_within_3.5_Å_xyz": "O -1.79 0.10 -0.87; O 0.87 -0.08 -1.83; Ga -1.78 -0.57 0.99; O -0.31 -1.13 1.99; Ga -0.57 0.94 -2.03; In 1.79 0.24 1.52; O 1.77 -1.60 0.57; O 0.52 1.92 1.67; O -0.30 2.62 -1.27; O 2.78 1.23 -0.06; Ga 0.50 -2.72 1.32; Ga 2.41 0.89 -1.83; O -2.74 0.84 1.61; Ga 0.14 3.27 0.43; O -2.58 -2.08 0.36; Ga 2.81 -1.84 -0.91", "formation_energy_eV": {"r²SCAN": 3.19, "HSE06": 3.56, "DD-PBE0": 4.67, "HISS": 4.78, "HSE06, relaxed": 3.62}, "of_which_the_images'_correction_in_r²SCAN_eV": 0.34, "formation_energy_at_the_chosen_site,_before_it_settles_eV": {"r²SCAN": 5.04, "HSE06": 5.39, "DD-PBE0": 6.46, "HISS": 6.52, "HSE06, relaxed": 5.45}}, {"charge": "+1", "starting_structures": "3, of which 1 gave electrons to the conduction band", "trapped_electrons": {"of_the_highest_filled_level": "Ga with 3 O has 23% (and gains 0.40 e), Ga with 3 O has 19% (and gains 0.38 e)", "closest_of_those_metals": "Ga–Ga at 2.82 Å, against 3.18 in the perfect film"}, "film's_change": {"furthest_move": "O by 0.76 Å", "move_over_0.5_Å": "1 O", "bonds_broken": "1 Ga–O"}, "trapped_electrons'_Kohn–Sham_level_eV": {"r²SCAN": -1.47, "HSE06": -2.19, "DD-PBE0": -3.29, "HISS": -2.93, "HSE06, relaxed": -2.15}, "formation_energy_eV": {"r²SCAN": 4.75, "HSE06": 4.87, "DD-PBE0": 5.45, "HISS": 5.59, "HSE06, relaxed": 4.9}, "of_which_the_images'_correction_in_r²SCAN_eV": 0.13}, {"charge": "0", "starting_structures": "26", "trapped_electrons": {"of_the_highest_filled_level": "Ga with 3 O has 20% (and gains 0.60 e), Ga with 3 O has 18% (and gains 0.63 e)", "closest_of_those_metals": "Ga–Ga at 2.43 Å, against 3.18 in the perfect film"}, "film's_change": {"furthest_move": "Ga by 0.71 Å", "move_over_0.5_Å": "1 Ga and 1 O", "bonds_broken": "1 Ga–O"}, "atoms_within_3.5_Å_xyz": "Ga 0.10 -1.27 0.00; Ga 0.49 0.46 1.67; O 1.53 -0.93 -1.22; In 0.59 0.71 -2.23; O -1.20 -2.18 -0.89; O -2.56 1.29 0.36; O 2.17 1.51 1.25; O 0.56 -2.74 1.05; O 0.87 2.64 -1.13; O -0.38 1.63 2.71; O -1.15 1.83 -2.36; O 1.17 -0.77 2.96; Ga -2.65 1.24 -1.52", "trapped_electrons'_Kohn–Sham_level_eV": {"r²SCAN": -1.19, "HSE06": -1.91, "DD-PBE0": -2.97, "HISS": -2.56, "HSE06, relaxed": -1.95}, "formation_energy_eV": {"r²SCAN": 3.82, "HSE06": 3.62, "DD-PBE0": 3.69, "HISS": 3.91, "HSE06, relaxed": 3.62}, "a_lower_form_one_hop_away": {"hop": "the vacancy moves", "barrier_in_r²SCAN_eV": 1.26, "formation_energy_eV": {"r²SCAN": 3.56, "HSE06": 3.36, "DD-PBE0": 3.44, "HISS": 3.72, "HSE06, relaxed": 3.35}}}], "level_(+2/0)_from_the_conduction_edge_eV": {"r²SCAN": 0.31, "HSE06": 0.03, "DD-PBE0": -0.49, "HISS": -0.43, "HSE06, relaxed": 0.0}, "that_level_with_the_lower_forms_one_hop_away_eV": {"r²SCAN": 0.19, "HSE06": -0.1, "DD-PBE0": -0.61, "HISS": -0.53, "HSE06, relaxed": -0.13}, "stable_charge_at_the_conduction_edge,_before_any_hop": {"r²SCAN": "+2", "HSE06": "+2", "DD-PBE0": "0", "HISS": "0", "HSE06, relaxed": "+2"}, "those_methods_agree_on_it": false, "levels_with_every_charge_at_the_chosen_site_eV": {"(+2/0)": {"r²SCAN": -0.61, "HSE06": -0.88, "DD-PBE0": -1.38, "HISS": -1.3, "HSE06, relaxed": -0.91}, "(+2/+1)": {"r²SCAN": -0.29, "HSE06": -0.51, "DD-PBE0": -1.01, "HISS": -0.92, "HSE06, relaxed": -0.55}, "(+1/0)": {"r²SCAN": -0.93, "HSE06": -1.25, "DD-PBE0": -1.76, "HISS": -1.68, "HSE06, relaxed": -1.28}}, "correlation_energy_U_there,_the_second_electron's_level_less_the_first's_eV": {"r²SCAN": -0.64, "HSE06": -0.74, "DD-PBE0": -0.75, "HISS": -0.76, "HSE06, relaxed": -0.73}, "notes": ["At charge +2, the film doesn't go back once the defect is undone, but in r²SCAN stays 0.47 eV over where it began.", "In HSE06 and relaxed HSE06, the other charge is the stable one after that hop."], "note_on_the_runs": "A run of rough relaxations has up to four, with the time of all and the steps of the longest.", "run_times": ["rough r²SCAN relaxations of a search, in our DFT code, 25 runs (179 to 180 atoms): 87 to 2,364 s each on 4 vCPUs (AMD EPYC, Intel Xeon).", "relaxations with a learned potential, and not DFT, 2 runs (179 atoms): 4 to 6 s each on one shared H100.", "rough r²SCAN relaxations of a search, in our DFT code, 10 runs (179 to 180 atoms): 11 to 33 s each on one H100.", "r²SCAN relaxation and single point, in our DFT code, 3 runs (179 to 180 atoms): 288 to 534 s each on 8 vCPUs (Intel Xeon).", "single points in HSE06, DD-PBE0, HISS, with the search for lower states, in our DFT code, 5 runs (179 to 180 atoms): 38 to 178 s each on one H100.", "HSE06 relaxation and single point, in our DFT code, 5 runs (179 to 180 atoms): 24 to 71 s each on one H100.", "r²SCAN relaxation and single point, in our DFT code, 3 runs (179 atoms): 12 to 26 s each on one H100.", "the molecule O₂ in each method, in our DFT code (2 atoms): 52 s on one H200.", "r²SCAN force constants by finite differences, in our DFT code (180 atoms): 239 s on 8 vCPUs (AMD EPYC).", "single points in r²SCAN, HSE06, DD-PBE0, HISS, with the search for lower states, in our DFT code (180 atoms): 153 s on one H100.", "single points in HSE06, with the search for lower states, in our DFT code (180 atoms): 43 s on one H100."]}